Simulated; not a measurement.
{"formula": "Ba2V2Te2O11", "space_group": "P2_1/m", "property": "the band gap in LAK, TASK, mTASK or HLE17, semilocal stand-ins for a hybrid", "method": {"name": "a meta-GGA made for gaps, starting from the crystal as relaxed in r²SCAN", "program": "VASP 6.6.1", "settings": {"functional": "LAK"}, "run_in": "LAK", "in_general": "Each meta-GGA is self-consistent on the ground state's structure and magnetic order, without spin–orbit coupling. Against measured gaps, our mean signed errors for s–p semiconductors and for insulators over 4.5 eV were: TASK +0.1 and −0.5 eV, mTASK +0.4 and +0.5, LAK −0.2 and −2.4, HLE17 −0.3 and −1.7, and r²SCAN −0.6 and −2.5. All were low for oxides with empty d shells, and TASK averaged −0.7 in oxides and fluorides. VASP gives the levels, and our own scripts find the band edges. Any check in GPAW calls Libxc through a wrapper of our own for LAK and HLE17, and makes some of its PAW files afresh."}, "values": {"band_gap_in_LAK_in_eV": 3.62, "excess_of_the_least_direct_gap_over_the_band_gap_in_LAK_in_eV": 0.01}, "structure": {"cell": {"a": 7.525, "b": 7.684, "c": 9.629, "beta": 93.81}, "sites": [["Ba", "2e", 0.1313, 0.25, 0.3556], ["Ba", "2e", 0.8662, 0.25, 0.9275], ["V", "2e", 0.3887, 0.25, 0.0754], ["V", "2e", 0.6854, 0.25, 0.5131], ["Te", "4f", 0.289, 0.0359, 0.7382], ["O", "2e", 0.1959, 0.25, 0.6464], ["O", "2e", 0.3385, 0.25, 0.8896], ["O", "2e", 0.4846, 0.25, 0.4346], ["O", "2e", 0.6145, 0.25, 0.1175], ["O", "2e", 0.6787, 0.25, 0.6832], ["O", "4f", 0.082, 0.5195, 0.8195], ["O", "4f", 0.1949, 0.5676, 0.5507], ["O", "4f", 0.2957, 0.0751, 0.1422]], "relaxed_in": "r²SCAN", "starting_structure": "a measured one from the Crystallography Open Database"}, "notes_on_the_results": {"notes": ["Band gap in LAK, by VASP, on the structure that r²SCAN gave: 3.62 eV, indirect, from the zone-boundary point k = (0.5, 0, 0) to the zone-boundary point k = (0.5, 0, −0.5). The least direct gap is 3.63 eV, at the zone-boundary point k = (0.5, 0, 0). Here k is in the reciprocal axes of the conventional cell.", "Band gap in r²SCAN itself, by our DFT code in the ground state: 3.55 eV, indirect, from the zone-boundary point k = (0.5, 0, 0) to the zone-boundary point k = (0.5, 0, −0.5)."]}, "run_times": {"this_calculation": ["VASP, LAK ground state and band-edge search (34 atoms, 3×3×3 k-mesh): 31 min on 16 vCPUs (Intel Xeon)."]}}